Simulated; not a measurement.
{"film": "amorphous In–Zn oxide (In:Zn = 1:3)", "defect": "a proton", "series": "Protons in whole cells of amorphous In–Ga–Zn oxides, from film to film", "method": "Plane-wave PAW DFT in our DFT code, at the one k-point (¼, ¼, ¼) and at the film's own fixed lattice. r²SCAN found the structures, with the middle of a smooth cutoff at 330 eV in the searches and then at 540 eV. HSE06, DD-PBE0 and HISS are single points at those structures, at 510 eV. DD-PBE0 has 1/ε∞ = 0.252 of exact exchange, by the film's calculated ε∞, and HISS is a double range-separated hybrid. An even number of electrons was relaxed without spin, and then tested for a lower magnetic state in r²SCAN, but not in the hybrids. \"HSE06, relaxed\" has each structure converged again in HSE06. The search alone was at the k-point (½, ½, ½). A site is named by the metals about its O in the perfect film. The proton was relaxed from three starts on every O, and from more on the lower ones, with no anneal of the film. The hydride was relaxed in holes throughout the cell, and again about the lowest. A minimum or a hop wasn't kept if its atoms that move over 0.5 Å are 20 or more, and form a chain across the cell, and so join their own images. A glass can relax for good when it's disturbed. So at low or limiting minima the defect was undone and the film relaxed, and any gain of over 0.05 eV was added back there, and at each minimum that is nearer to that film than to the first. That test can miss a gain, so a low site may still owe some of its depth to one. It can also find a gain that a form hadn't taken, which puts that form too high. At −1, H was also searched throughout the cell as a hydroxyl beside two electrons that metals trap, mostly by drawing two metals together as the O between them made way. That search was at (¼, ¼, ¼), and passed over any form whose undoing left the glass itself lower. Each such form has its own correction for images. It had no hops, so how fast it arises is unknown. The table's energies are r²SCAN single points at 540 eV on the search's structures. An O's lowest minimum may also be one that the search for hops came upon, and the low sites were searched hardest. The cell's lowest were relaxed again at 540 eV. A linear fit of ours, of the hybrids' energies to interatomic distances, then picked any further minima of charge +1 that a hybrid might put under the lowest, and up to three of those were converged too. One was passed over if it lay in another relaxed film, or if its own or a neighbour's undoing showed a gain in r²SCAN, or by that fit one of over half its depth in a hybrid. No value is the fit's. A formation energy has the Fermi level at the same method's conduction edge, with the atoms at rest, counts O from ½O₂ and H from ½H₂, and has Kumagai and Oba's correction for a charge's images, as the mean over the cell's converged structures at that charge. The level is the Fermi level at which the lowest forms that were found at the two charges tie, wherever they lie in the cell. It's counted from that edge, so one in the gap is negative. Lengths, charges and harmonic wavenumbers are r²SCAN's. In, Ga and Zn count as bonded to O within 2.65, 2.35 and 2.5 Å, and to H within 2.45, 2.2 and 2.25. A bond to O is broken or made if it passes that by 0.15 Å on both sides.", "film's_making": "The film is modelled by 7 cubic, periodic and stoichiometric cells of 153 atoms, with no surface and no hydrogen of their own. A learned potential cooled each from a melt, at 30 K/ps from 1,900 to 700 K, at no pressure. Most compositions were cooled more slowly, but those like this one then tend to crystallise. 3 more of this film's cells were dropped for beginning to crystallise. r²SCAN relaxed the cells to zero pressure, though a cube keeps a shear stress of about 1 GPa, and aged them: it put a vacancy (neutral, and +2) or a proton at each O, or a hydride beside each metal atom, relaxed, undid that and relaxed again, and kept any form that was over 0.04 eV lower with no O–O or metal–metal bond. A wider search can still find lower ones. A sputtered or ALD film isn't made so, and its structure may differ.", "known_errors": "In six cells of different compositions, r²SCAN's search for the proton went on with more starts at every O and about 70% more hops, which lowered the lowest site in one, by 0.06 eV. An anneal by a learned potential, of 32 ps at up to 900 K, then led to a deeper site in two, by 0.12 and 0.18 eV (9 and 15% of the long-range barrier), or in all six, by up to 0.5, if changes that span the cell count. None of those cells was of lowered density. Some of a site's depth in a hybrid may be a gain of the film's that r²SCAN lacks. The remaining tests were of defects at single sites in such films. Forms in five compositions were relaxed again in cells eight times as large, in r²SCAN at the lower cutoff and with no new search. Some bare vacancies then gave their electrons to the band, and fell by 0.4 to 1.5 eV (30% of r²SCAN's gap or more), so the small cell can hold forms that a film wouldn't. They were all three neutral ones whose filled level lay within 0.3 eV of the conduction edge, three of 13 from there to 0.7, and seven of nine at +1 within 0.6, but none of 13 deeper forms. With electrons kept at the defect, 39 levels moved by 0.05 eV (root mean square; 4% of that gap), and 81 formation energies by 0.06, but 20 others, in which more than five atoms move over 0.5 Å, by 0.18 (15%). At the same structures, 16 r²SCAN levels differed in VASP by 0.04 eV, and 40 formation energies by 0.07 (root mean squares; 3 and 5% of the gap). From each method's conduction edge, 29 levels lay on average 0.57 eV higher in r²SCAN than in the RPA with G₀W₀'s edge, and 0.40 higher in HSE06 (19 and 14% of G₀W₀'s gap). DD-PBE0's and HISS's differed from the RPA's by 2 and 5% of it (root mean squares), though their gaps are 17% wider. Those tests were made before the hydroxyl was searched at −1. With about twice the starts its energy stayed within 0.05 eV at 17 of 24 sites, fell at six, by up to 0.3 eV (about 25% of r²SCAN's gap), and rose at one, by 0.4. A site then also starts from the whole cell's other minima, which lowered about one in eight, by a median of 0.3 eV and up to 1.2. Others may be missed by as much. In cells eight times as large, 20 forms with two electrons trapped beside one H were relaxed again too. Five of the nine whose filled level lay over r²SCAN's conduction edge or within 0.3 eV of it gave them to the band, but none of 11 deeper ones. With their electrons kept, their levels moved by 0.05 eV (root mean square; 3% of r²SCAN's gap). With the hydroxyl, 13 r²SCAN levels differed in VASP by 0.02 eV (2% of the gap), and 11 lay on average 0.57 eV over the RPA's, HSE06's 0.36 over, DD-PBE0's 0.04 under and HISS's 0.06 over (19, 12, 1 and 2% of G₀W₀'s gap). The correction for images puts its whole charge at the H, which by a model of two point charges lowers its level by about 0.02 eV.", "lab_check": "We found no measured thermodynamic level or formation energy of this defect in an amorphous film, so those and their trends with composition are unchecked. r²SCAN and HSE06 make H a shallow donor in crystalline ZnO, In₂O₃ and β-Ga₂O₃, as H or muonium is observed to be, while DD-PBE0 and HISS put its (+1/−1) level 0.3 eV under β-Ga₂O₃'s conduction edge. In dense amorphous InGaZnO₄ each method makes the lowest H⁺ stabler than the lowest H⁻ up to the conduction edge, in all eight cells, and in HSE06 no neutral atom was stable at any of 58 sites, as measured carriers and muons imply. A hydroxyl beside two trapped electrons, which was searched after that check, is stabler than the cell's lowest H⁺ at the edge in one of them in DD-PBE0 and HISS, and in none in r²SCAN or HSE06. With no bar set, H⁻'s filled level there (at the 50 or so sites where it stood out from the valence band) was on average 27% shallower in HSE06 than a measured state that grows with H but may be OH's, and 3 to 6% deeper in HISS and DD-PBE0. Five of hydrogen's harmonic wavenumbers in crystalline ZnO and In₂O₃ were 5.3% from measured ones in r²SCAN (root mean square, with the stretches' anharmonicity taken out), which just misses our bar of 5%. HSE06's gap of amorphous InGaZnO₄ is 21% under measured ones, and DD-PBE0's and HISS's are 8 to 9% over.", "cell": {"name": "cell 4", "atoms": "In18 Zn54 O81", "side_Å": 12.36, "film's_density_g/cm³": 6.03, "defects_per_cm³": "5e+20"}, "table_in_r²SCAN": {"columns": "the O and its metals; and at its lowest minimum, H's distances to that O and to the next in Å, the furthest move of an atom of the film in Å, and the energy. Energies are in eV, over the table's lowest.", "rows": ["72 InZn3 1.033 1.46 1.1 0.05", "73 InZn3 0.983 1.96 0.4 0.63", "74 Zn4 0.972 2.57 0.2 0.42", "75 InZn3 0.986 1.94 0.3 0.89", "76 In3Zn 0.971 2.30 0.9 0.76", "77 InZn3 1.009 1.65 1.8 0.44", "78 InZn3 0.972 2.17 0.5 0.74", "79 InZn3 1.015 1.58 1.0 0.64", "80 In2Zn2 0.977 2.18 1.3 0.66", "81 InZn3 0.976 2.18 1.1 0.37", "82 In2Zn 1.004 1.76 0.8 0.29", "83 In2Zn2 0.972 2.18 0.6 0.55", "84 InZn3 0.999 1.78 1.1 0.93", "85 In2Zn2 1.028 1.60 0.4 1.25", "86 InZn3 1.008 1.63 0.8 0.85", "87 InZn3 0.973 2.29 0.8 0.58", "88 InZn3 1.027 1.52 1.5 0.30", "89 InZn3 0.988 2.01 1.2 0.86", "90 InZn3 0.977 1.85 0.6 0.62", "91 In2Zn2 0.974 2.06 1.3 0.35", "92 Zn3 0.972 2.29 1.1 0.31", "93 InZn3 0.969 2.35 0.8 0.55", "94 In2Zn2 0.982 1.98 1.1 1.14", "95 InZn3 0.984 1.90 0.9 0.86", "96 InZn3 0.971 2.19 0.7 0.02", "97 InZn3 1.049 1.48 0.5 0.32", "98 InZn4 1.026 1.49 0.7 0.49", "99 InZn3 1.002 1.67 0.9 0.60", "100 InZn3 1.018 1.61 0.6 0.57", "101 In2Zn2 0.982 2.06 0.4 1.30", "102 InZn3 0.975 2.03 0.3 0.89", "103 In2Zn 0.980 1.84 0.5 0.19", "104 Zn4 0.970 2.57 0.7 0.71", "105 In2Zn2 1.001 1.72 0.7 0.63", "106 Zn3 1.004 1.67 0.4 0.19", "107 InZn3 1.003 1.66 1.1 0.12", "108 In2Zn2 0.982 1.99 0.8 0.59", "109 In2Zn2 0.971 2.49 1.0 0.56", "110 InZn3 0.967 2.93 1.1 0.79", "111 In3Zn 0.996 1.73 0.7 0.60", "112 In3Zn 0.992 1.67 1.1 0.41", "113 InZn3 0.984 1.90 1.4 0.38", "114 InZn3 0.974 2.17 0.3 1.07", "115 Zn4 0.987 1.75 0.3 0.24", "116 InZn3 1.021 1.61 1.1 0.71", "117 InZn3 0.974 2.31 1.1 0.54", "118 InZn3 0.971 2.35 2.0 0.31", "119 Zn4 0.996 1.72 1.2 0.15", "120 In2Zn2 0.977 2.07 0.9 1.14", "121 In3Zn2 0.976 2.07 0.6 0.93", "122 In2Zn2 0.968 2.43 0.9 0.20", "123 InZn4 0.977 2.05 1.2 0.76", "124 In2Zn2 0.977 2.25 0.9 0.94", "125 InZn3 1.062 1.48 0.5 0.67", "126 In2Zn2 1.008 1.65 0.7 0.27", "127 InZn3 1.018 1.52 1.0 0.25", "128 InZn3 1.059 1.50 1.2 0.98", "129 Zn4 1.014 1.63 0.9 0.78", "130 Zn4 1.034 1.47 1.7 0.01", "131 Zn4 0.980 1.95 1.1 0.00", "132 In2Zn2 0.972 2.35 0.7 0.71", "133 InZn2 0.976 2.11 0.2 0.34", "134 InZn2 0.976 2.16 0.2 0.19", "135 InZn3 0.970 2.39 1.0 0.43", "136 Zn4 1.019 1.55 1.3 0.32", "137 InZn3 1.017 1.65 1.0 0.51", "138 Zn4 0.981 1.94 0.8 0.19", "139 Zn4 0.981 1.97 0.6 0.82", "140 InZn3 0.983 1.81 0.7 0.99", "141 In3Zn 0.985 1.83 0.9 0.99", "142 In3Zn 0.974 2.12 0.6 0.51", "143 Zn4 0.976 2.07 0.5 0.47", "144 Zn4 0.977 2.12 1.4 0.75", "145 InZn4 0.990 1.84 0.5 1.11", "146 In3Zn 0.995 1.70 0.8 0.36", "147 In3Zn 1.021 1.55 0.6 0.27", "148 Zn4 1.012 1.73 0.6 0.75", "149 InZn3 0.970 2.10 1.2 0.22", "150 In2Zn2 0.992 1.72 0.6 0.68", "151 Zn4 0.970 2.39 1.0 0.19", "152 In2Zn2 1.034 1.55 0.8 0.61"], "mean_eV": 0.56, "standard_deviation_eV": 0.31, "mean_by_metals_eV": {"Zn4": "0.41 at 14 sites", "In3Zn": "0.56 at 7 sites", "InZn3": "0.58 at 34 sites", "In2Zn2": "0.72 at 16 sites", "InZn4": "0.79 at 3 sites"}}, "cell's_gap_eV": {"r²SCAN": 1.01, "HSE06": 2.14, "DD-PBE0": 2.85, "HISS": 3.04, "HSE06, relaxed": 2.18}, "lowest_at_charge_+1": [{"site": "O 131 (Zn4)", "its_metals_in_the_perfect_film_(and_how_many_O_each_has)": "Zn at 1.94 Å (4 O), Zn at 1.96 Å (4 O), Zn at 1.99 Å (5 O), Zn at 2.32 Å (5 O)", "hydrogen_is": "a hydroxyl", "hydrogen": [{"nearest_O_Å": 0.981, "next_O_Å": 1.93, "between_those_O_Å": 2.87, "nearest_O's_metals": "Zn at 1.96 Å (4 O), Zn at 2.10 Å (5 O), Zn at 2.13 Å (4 O)", "Bader_charge_e": 0.59}], "H's_wavenumbers_cm⁻¹": [3395, 1018, 856], "film's_change": {"furthest_move": "O by 1.07 Å", "move_over_0.5_Å": "1 O", "bonds_broken": "3 Zn–O", "bonds_made": "1 Zn–O"}, "atoms_within_3.5_Å_xyz": "H 0.00 0.00 0.00; O -0.52 0.63 -0.54; O 1.47 -1.14 0.54; Zn 1.19 -1.81 -1.30; Zn 0.89 1.32 -1.99; Zn -0.87 2.39 0.24; O -0.78 -1.82 -1.65; Zn -1.53 -2.09 0.11; Zn -0.79 0.52 2.45; Zn 2.65 0.34 0.18; Zn -1.41 -0.08 -2.30; O -1.70 -1.20 1.88; O 0.01 2.29 1.95; O 2.08 2.11 -0.74; O 1.94 -0.36 -2.44; Zn 1.98 -0.81 2.69", "formation_energy_eV": {"r²SCAN": -1.09, "HSE06": -0.93, "DD-PBE0": -0.63, "HISS": -0.66, "HSE06, relaxed": -0.91}}, {"site": "O 130 (Zn4)", "its_metals_in_the_perfect_film_(and_how_many_O_each_has)": "Zn at 1.96 Å (4 O), Zn at 1.98 Å (4 O), Zn at 2.00 Å (4 O), Zn at 2.00 Å (4 O)", "hydrogen_is": "a hydroxyl", "hydrogen": [{"nearest_O_Å": 1.033, "next_O_Å": 1.47, "between_those_O_Å": 2.49, "nearest_O's_metals": "Zn at 1.99 Å (4 O), Zn at 1.99 Å (4 O), Zn at 1.99 Å (4 O)", "Bader_charge_e": 0.64}], "H's_wavenumbers_cm⁻¹": [2407, 1318, 1122], "film's_change": {"furthest_move": "O by 1.74 Å", "move_over_0.5_Å": "5 O and 3 Zn", "bonds_broken": "9 Zn–O", "bonds_made": "1 In–O and 7 Zn–O"}, "atoms_within_3.5_Å_xyz": "H 0.00 0.00 0.00; O 0.66 -0.23 -0.76; O -0.93 0.58 0.98; Zn -0.45 0.28 -2.34; Zn 0.32 -2.16 -1.08; Zn 0.55 1.60 1.81; Zn 2.45 0.41 -0.17; O 1.28 -1.84 1.45; In -2.57 1.47 0.08; Zn -1.76 -0.43 2.39; O -2.35 0.71 -1.94; O -0.84 -1.58 -2.69; O 2.66 1.08 1.75", "formation_energy_eV": {"r²SCAN": -1.08, "HSE06": -0.9, "DD-PBE0": -0.59, "HISS": -0.57, "HSE06, relaxed": -0.87}}, {"site": "O 96 (InZn3)", "its_metals_in_the_perfect_film_(and_how_many_O_each_has)": "Zn at 1.99 Å (5 O), Zn at 2.04 Å (4 O), Zn at 2.08 Å (4 O), In at 2.19 Å (6 O)", "hydrogen_is": "a hydroxyl", "hydrogen": [{"nearest_O_Å": 0.97, "next_O_Å": 2.19, "between_those_O_Å": 3.09, "nearest_O's_metals": "Zn at 2.04 Å (5 O), Zn at 2.10 Å (4 O), In at 2.32 Å (6 O)", "Bader_charge_e": 0.56}], "H's_wavenumbers_cm⁻¹": [3645, 940, 738], "film's_change": {"furthest_move": "Zn by 0.73 Å", "move_over_0.5_Å": "1 Zn", "bonds_broken": "1 Zn–O", "bonds_made": "1 Zn–O"}, "atoms_within_3.5_Å_xyz": "H 0.00 0.00 0.00; O 0.71 0.66 -0.06; O -1.77 -0.90 0.91; O 0.32 -1.55 -1.63; Zn 2.04 -0.40 1.19; Zn -0.84 0.20 2.27; Zn 1.53 0.25 -1.87; In -1.81 -1.09 -1.41; O -1.65 1.16 -1.72; In -0.54 2.57 -0.45; O 0.82 -0.88 2.57; O -0.99 2.13 1.66", "formation_energy_eV": {"r²SCAN": -1.07, "HSE06": -0.85, "DD-PBE0": -0.55, "HISS": -0.47, "HSE06, relaxed": -0.83}}], "lowest_H⁻_at_charge_−1,_from_136_starts": [{"hydrogen_is": "H on metal", "hydrogen": [{"nearest_O_Å": 2.462, "its_metals": "Zn at 1.69 Å (3 O), In at 1.88 Å (5 O)", "Bader_charge_e": -0.44}], "H's_wavenumbers_cm⁻¹": [1561, 875, 733], "film's_change": {"furthest_move": "Zn by 0.97 Å", "move_over_0.5_Å": "2 Zn and 1 O", "bonds_broken": "2 Zn–O", "bonds_made": "1 Zn–O"}, "atoms_within_3.5_Å_xyz": "H 0.00 0.00 0.00; Zn -0.59 -1.15 -1.09; In 0.80 -0.36 1.66; O 1.21 -0.88 -1.96; O -1.23 0.36 2.13; O -2.53 -0.41 -1.11; Zn -2.66 -0.29 0.98; O 2.65 -0.99 0.76; O 1.31 1.75 1.99; Zn 1.36 0.98 -2.49; O -0.44 1.79 -2.45; O -1.09 -2.87 -0.44; In -0.71 2.49 1.76; O -2.23 2.32 0.28; Zn 2.49 -2.02 -0.92; O 0.80 -2.49 2.17; In -2.41 1.64 -1.76", "formation_energy_eV": {"r²SCAN": 1.22, "HSE06": 1.08, "DD-PBE0": 0.76, "HISS": 0.62, "HSE06, relaxed": 1.05}}, {"hydrogen_is": "H on metal", "hydrogen": [{"nearest_O_Å": 2.73, "its_metals": "Zn at 1.58 Å (3 O)", "Bader_charge_e": -0.41}], "H's_wavenumbers_cm⁻¹": [1705, 564, 409], "film's_change": {"furthest_move": "O by 1.12 Å", "move_over_0.5_Å": "1 O", "bonds_broken": "1 Zn–O", "bonds_made": "1 Zn–O"}, "atoms_within_3.5_Å_xyz": "H 0.00 0.00 0.00; Zn -0.08 -1.30 -0.89; Zn 1.39 1.86 0.36; O 2.61 0.65 -0.45; O 0.35 1.86 2.02; O 0.02 2.68 -0.78; O -2.04 -1.77 -1.04; O -2.58 1.05 0.95; O 0.21 -2.98 0.26; Zn -1.52 0.89 2.53; Zn -3.05 -0.21 -0.52; Zn 2.15 0.11 -2.23; O 0.86 -1.37 -2.66; Zn 1.30 0.37 2.88; O 2.11 -1.28 2.25; In -2.02 2.72 -0.20; Zn 0.03 2.12 -2.65; Zn 3.30 -0.55 0.94", "formation_energy_eV": {"r²SCAN": 1.35, "HSE06": 1.23, "DD-PBE0": 0.91, "HISS": 0.78, "HSE06, relaxed": 1.2}}], "level_(+1/−1)_with_H⁻_alone_at_−1,_from_the_conduction_edge_eV": {"r²SCAN": 1.15, "HSE06": 1.01, "DD-PBE0": 0.69, "HISS": 0.64, "HSE06, relaxed": 0.98}, "methods_agree_on_its_sign": true, "lowest_hydroxyls_beside_two_trapped_electrons_at_charge_−1,_from_405_starts": [{"hydrogen_is": "a hydroxyl", "hydrogen": [{"nearest_O_Å": 0.985, "next_O_Å": 1.88, "between_those_O_Å": 2.85, "nearest_O's_metals": "Zn at 1.92 Å (2 O), In at 2.19 Å (6 O)", "Bader_charge_e": 0.59}], "trapped_electrons": {"of_the_highest_filled_level": "Zn with 2 O has 25% (and gains 0.69 e), Zn with 3 O has 17% (and gains 0.39 e)", "closest_of_those_metals": "Zn–Zn at 2.38 Å, against 2.98 in the perfect film"}, "H's_wavenumbers_cm⁻¹": [3329, 1052, 815], "film's_change": {"furthest_move": "O by 2.34 Å", "move_over_0.5_Å": "3 O and 2 Zn", "bonds_broken": "5 Zn–O", "bonds_made": "2 In–O and 1 Zn–O"}, "atoms_within_3.5_Å_xyz": "H 0.00 0.00 0.00; O 0.10 -0.84 0.50; O -0.34 1.43 -1.16; Zn -1.37 -1.93 -0.09; Zn 1.53 0.99 -1.70; In 0.78 -0.50 2.55; O 2.45 -0.62 -1.27; O -2.79 -0.51 -0.14; In -2.43 1.49 -0.83; Zn 2.45 -2.03 0.08; O -1.21 0.22 2.97; Zn 0.25 3.16 -0.65; O 2.66 -1.08 1.79; Zn -2.76 -0.34 1.94; O -2.30 2.18 1.22; O 1.27 1.61 2.82", "formation_energy_eV": {"r²SCAN": 1.17, "HSE06": 1.04, "DD-PBE0": 0.72, "HISS": 0.65, "HSE06, relaxed": 1.01}, "notes": ["Here, in r²SCAN, the highest filled level lies over the conduction edge or within 0.3 eV of it, so in a larger cell the band may take its electrons.", "The film doesn't go back once this form is undone, but in r²SCAN stays 0.76 eV over where it began, which could hide a gain of its own."]}, {"hydrogen_is": "a hydroxyl", "hydrogen": [{"nearest_O_Å": 0.97, "next_O_Å": 1.96, "between_those_O_Å": 2.93, "nearest_O's_metals": "Zn at 1.95 Å (4 O), In at 2.33 Å (7 O)", "Bader_charge_e": 0.56}], "trapped_electrons": {"of_the_highest_filled_level": "Zn with 3 O has 14% (and gains 0.47 e), Zn with 3 O has 11% (and gains 0.41 e), Zn with 3 O has 11% (and gains 0.33 e)", "closest_of_those_metals": "Zn–Zn at 2.43 Å, against 2.70 in the perfect film"}, "H's_wavenumbers_cm⁻¹": [3602, 982, 620], "film's_change": {"furthest_move": "O by 2.99 Å", "move_over_0.5_Å": "3 O", "bonds_broken": "1 In–O and 7 Zn–O", "bonds_made": "2 In–O and 5 Zn–O"}, "atoms_within_3.5_Å_xyz": "H 0.00 0.00 0.00; O 0.85 -0.47 -0.03; O -1.62 1.09 0.20; Zn -0.60 1.25 1.82; Zn 0.85 -1.47 -1.70; Zn -2.22 -0.11 -1.33; O -1.15 -1.65 -1.81; O 1.23 2.12 1.28; O 0.33 -0.28 2.83; In 1.23 -2.18 1.51; Zn 2.12 0.56 2.10; Zn 2.28 2.06 -0.38; Zn -1.25 -2.84 -0.22; In -1.18 2.86 -0.95; O -0.80 -2.65 1.71; O 0.87 2.81 -1.52; O 1.11 -3.12 -0.51", "formation_energy_eV": {"r²SCAN": 1.31, "HSE06": 1.21, "DD-PBE0": 0.88, "HISS": 0.95, "HSE06, relaxed": 1.17}, "notes": ["The film doesn't go back once this form is undone, but in r²SCAN stays 2.44 eV over where it began, which could hide a gain of its own."]}, {"hydrogen_is": "a hydroxyl", "hydrogen": [{"nearest_O_Å": 0.989, "next_O_Å": 1.75, "between_those_O_Å": 2.72, "nearest_O's_metals": "Zn at 1.97 Å (3 O), In at 2.18 Å (6 O)", "Bader_charge_e": 0.6}], "trapped_electrons": {"of_the_highest_filled_level": "Zn with 3 O has 21% (and gains 0.63 e), Zn with 3 O has 14% (and gains 0.32 e), Zn with 3 O has 6% (and gains 0.12 e)", "closest_of_those_metals": "Zn–Zn at 2.46 Å, against 3.01 in the perfect film"}, "H's_wavenumbers_cm⁻¹": [3229, 1065, 836], "film's_change": {"furthest_move": "O by 1.80 Å", "move_over_0.5_Å": "2 O and 1 Zn", "bonds_broken": "3 Zn–O"}, "atoms_within_3.5_Å_xyz": "H 0.00 0.00 0.00; O -0.76 -0.60 0.22; O 1.28 0.90 -0.78; Zn -0.86 -1.49 -1.53; O 1.44 -0.66 1.94; Zn 2.52 0.10 0.51; Zn 0.64 2.55 -0.08; In -0.38 -1.80 1.99; Zn 0.56 0.96 2.50; O -0.38 2.46 1.61; Zn 1.27 0.65 -2.67; O 0.03 -0.85 -3.17; O -1.24 0.07 3.12; Zn -2.22 1.50 2.06; O -2.86 -1.30 -1.50", "formation_energy_eV": {"r²SCAN": 1.52, "HSE06": 1.39, "DD-PBE0": 1.09, "HISS": 1.14, "HSE06, relaxed": 1.36}, "notes": ["Here, in r²SCAN, the highest filled level lies over the conduction edge or within 0.3 eV of it, so in a larger cell the band may take its electrons."]}], "that_level_with_the_lower_of_H⁻_and_a_hydroxyl_beside_two_trapped_electrons_eV": {"r²SCAN": 1.13, "HSE06": 0.99, "DD-PBE0": 0.67, "HISS": 0.64, "HSE06, relaxed": 0.96}, "methods_agree_on_that_one's_sign": true, "note_on_it": "In r²SCAN it rests on a shallow trap, whose electrons the band may take in a larger cell.", "notes": ["The defect was undone at 84 minima of charge +1, and the film gained under 0.05 eV at each."], "run_times": ["rough r²SCAN relaxations of a search, in our DFT code, 31 runs (154 atoms): 156 to 569 s each on 8 vCPUs (AMD EPYC).", "rough r²SCAN relaxations of a search, in our DFT code, 36 runs (153 to 154 atoms): 7 to 55 s each on one H200.", "r²SCAN single points at the search's sites, with the search for lower states, in our DFT code, 4 runs (154 atoms): 37 to 89 s each on one H200.", "r²SCAN relaxation and single point, in our DFT code, 8 runs (153 to 154 atoms): 14 to 21 s each on one H200.", "single points in HSE06, DD-PBE0, HISS, with the search for lower states, in our DFT code, 19 runs (153 to 154 atoms): 33 to 57 s each on one H200.", "HSE06 relaxation and single point, in our DFT code, 8 runs (153 to 154 atoms): 21 to 40 s each on one H200.", "single points in r²SCAN, HSE06, DD-PBE0, HISS, with the search for lower states, in our DFT code (153 atoms): 109 s on one H200.", "single points in HSE06, with the search for lower states, in our DFT code (153 atoms): 31 s on one H200.", "the whole cell's rough r²SCAN force constants, by finite differences, in our DFT code, 16 runs (154 atoms): 103 to 162 s each on one H200.", "r²SCAN saddle search and single point, in our DFT code, 11 runs (154 atoms): 12 to 20 s each on one H200.", "HSE06 saddle search and single point, in our DFT code, 11 runs (154 atoms): 22 to 31 s each on one H200.", "the molecule H₂ in each method, in our DFT code (2 atoms): 55 s on one H200.", "r²SCAN saddle search and single point, in our DFT code, 4 runs (154 atoms): 203 to 353 s each on 8 vCPUs (AMD EPYC, Intel Xeon).", "single points in HSE06, DD-PBE0, HISS, with the search for lower states, in our DFT code, 5 runs (154 atoms): 38 to 45 s each on one H100.", "HSE06 saddle search and single point, in our DFT code, 4 runs (154 atoms): 24 to 43 s each on one H100.", "the whole cell's rough r²SCAN force constants, by finite differences, in our DFT code, 4 runs (154 atoms): 123 to 187 s each on one H100.", "r²SCAN force constants by finite differences, in our DFT code, 7 runs (154 atoms): 13 to 18 s each on one H200.", "rough r²SCAN relaxations of a search, in our DFT code, 107 runs (153 to 154 atoms): 93 to 2,199 s each on 4 vCPUs (AMD EPYC, Intel Xeon).", "r²SCAN relaxation and single point, in our DFT code, 5 runs (153 to 154 atoms): 133 to 412 s each on 8 vCPUs (AMD EPYC, Intel Xeon).", "HSE06 relaxation and single point, in our DFT code (154 atoms): 31 s on one H100.", "r²SCAN force constants by finite differences, in our DFT code, 3 runs (154 atoms): 267 to 453 s each on 8 vCPUs (AMD EPYC, Intel Xeon).", "single points in HSE06, DD-PBE0, HISS, with the search for lower states, in our DFT code, 2 runs (154 atoms): 631 to 1,357 s each on 16 vCPUs (AMD EPYC, Intel Xeon).", "HSE06 relaxation and single point, in our DFT code, 2 runs (154 atoms): 1,340 to 1,356 s each on 16 vCPUs (Intel Xeon)."]}